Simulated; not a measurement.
{"series": "Responses to fields and strains: Wurtzites with 2 B on cation sites, in a cell of 48 formula units, stress-free", "what_changes": "the host", "about": "These values are gathered from the members' own records, and the series may have further members that aren't given here. A pair of members is compared in the methods that have both. The methods disagree on it if two put it in opposite orders, each by more than any stated margin, and it's otherwise too close to tell if one is within that margin. Signs are counted likewise. A percentage is null where the mean size is within the margin. Agreement between methods doesn't show that they're right.", "quantities": [{"quantity": "the wurtzite phase's static permittivity along c", "methods_and_checks": [{"for": ["AlN", "Al0.75Sc0.25N", "Al0.67Sc0.33N"], "about": "DFT, for one domain at 0 K, from structures that the learned potential PET-MAD proposed. Each functional has its own relaxations. Against measurements, the static permittivity of stress-free cells in r²SCAN+rVV10 had errors of −35 to +15% (9 values) in AlN and its alloys."}, {"for": ["GaN", "Ga0.75Sc0.25N"], "about": "DFT, for one domain at 0 K, from structures that the learned potential PET-MAD proposed. Each functional has its own relaxations. Against measurements, the static permittivity of stress-free cells in r²SCAN+rVV10 had errors of +0 to +1% (2 values) in GaN."}], "members": [{"member": "AlN", "r²SCAN+rVV10": 9.32, "r²SCAN": 9.35, "PBEsol": 9.94, "LDA": 9.67, "HSE06": 9.29}, {"member": "GaN", "r²SCAN+rVV10": 10.64, "r²SCAN": 10.73, "PBEsol": 11.25, "LDA": 10.76, "HSE06": 10.36}, {"member": "Al0.75Sc0.25N", "r²SCAN+rVV10": 12.73, "r²SCAN": 12.78, "PBEsol": 13.37, "LDA": 13.1, "HSE06": 12.46}, {"member": "Al0.67Sc0.33N", "r²SCAN+rVV10": 14.71, "r²SCAN": 14.81, "PBEsol": 15.92, "LDA": 15.58, "HSE06": 14.7}, {"member": "Ga0.75Sc0.25N", "r²SCAN+rVV10": 13.09, "r²SCAN": 13.19, "PBEsol": 13.7, "LDA": 13.27, "HSE06": 12.63}], "agreement": {"margin": 0.05, "all methods": {"on_each_member's_sign": {"agree": 5, "disagree": 0}, "on_each_pair's_order": {"agree": 10, "disagree": 0}}, "r²SCAN against r²SCAN+rVV10": {"on_each_member's_sign": {"agree": 5, "disagree": 0}, "on_each_pair's_order": {"agree": 10, "disagree": 0}, "mean_difference": 0.074, "mean_absolute_difference_as_percent_of_the_mean_size": 0.6, "mean_absolute_difference_in_changes_between_members_as_percent_of_their_mean_size": 1.4}, "PBEsol against r²SCAN+rVV10": {"on_each_member's_sign": {"agree": 5, "disagree": 0}, "on_each_pair's_order": {"agree": 10, "disagree": 0}, "mean_difference": 0.738, "mean_absolute_difference_as_percent_of_the_mean_size": 6.1, "mean_absolute_difference_in_changes_between_members_as_percent_of_their_mean_size": 9.3}, "LDA against r²SCAN+rVV10": {"on_each_member's_sign": {"agree": 5, "disagree": 0}, "on_each_pair's_order": {"agree": 10, "disagree": 0}, "mean_difference": 0.378, "mean_absolute_difference_as_percent_of_the_mean_size": 3.1, "mean_absolute_difference_in_changes_between_members_as_percent_of_their_mean_size": 12.8}, "HSE06 against r²SCAN+rVV10": {"on_each_member's_sign": {"agree": 5, "disagree": 0}, "on_each_pair's_order": {"agree": 10, "disagree": 0}, "mean_difference": -0.21, "mean_absolute_difference_as_percent_of_the_mean_size": 1.7, "mean_absolute_difference_in_changes_between_members_as_percent_of_their_mean_size": 8.7}}}, {"quantity": "the wurtzite phase's e33, in C/m²", "methods_and_checks": [{"for": ["AlN", "Al0.75Sc0.25N", "Al0.67Sc0.33N"], "about": "DFT, for one domain at 0 K, from structures that the learned potential PET-MAD proposed. Each functional has its own relaxations. Against measurements, the constants e of stress-free cells in r²SCAN+rVV10 had errors of −13 to +24% (14 values) in AlN and its alloys."}, {"for": ["GaN", "Ga0.75Sc0.25N"], "about": "DFT, for one domain at 0 K, from structures that the learned potential PET-MAD proposed. Each functional has its own relaxations. This quantity wasn't checked against measurements in GaN."}], "members": [{"member": "AlN", "r²SCAN+rVV10": 1.47, "r²SCAN": 1.42, "PBEsol": 1.56, "LDA": 1.62, "HSE06": 1.5}, {"member": "GaN", "r²SCAN+rVV10": 0.74, "r²SCAN": 0.67, "PBEsol": 0.71, "LDA": 0.78, "HSE06": 0.73}, {"member": "Al0.75Sc0.25N", "r²SCAN+rVV10": 2.22, "r²SCAN": 2.13, "PBEsol": 2.39, "LDA": 2.52, "HSE06": 2.26}, {"member": "Al0.67Sc0.33N", "r²SCAN+rVV10": 2.83, "r²SCAN": 2.77, "PBEsol": 3.0, "LDA": 3.13, "HSE06": 2.84}, {"member": "Ga0.75Sc0.25N", "r²SCAN+rVV10": 1.46, "r²SCAN": 1.36, "PBEsol": 1.46, "LDA": 1.57, "HSE06": 1.42}], "agreement": {"margin": 0.015, "all methods": {"on_each_member's_sign": {"agree": 5, "disagree": 0}, "on_each_pair's_order": {"agree": 9, "disagree": 0, "too_close_to_tell": 1}}, "r²SCAN against r²SCAN+rVV10": {"on_each_member's_sign": {"agree": 5, "disagree": 0}, "on_each_pair's_order": {"agree": 9, "disagree": 0, "too_close_to_tell": 1}, "mean_difference": -0.074, "mean_absolute_difference_as_percent_of_the_mean_size": 4.2, "mean_absolute_difference_in_changes_between_members_as_percent_of_their_mean_size": 2.6}, "PBEsol against r²SCAN+rVV10": {"on_each_member's_sign": {"agree": 5, "disagree": 0}, "on_each_pair's_order": {"agree": 9, "disagree": 0, "too_close_to_tell": 1}, "mean_difference": 0.08, "mean_absolute_difference_as_percent_of_the_mean_size": 5.3, "mean_absolute_difference_in_changes_between_members_as_percent_of_their_mean_size": 11.5}, "LDA against r²SCAN+rVV10": {"on_each_member's_sign": {"agree": 5, "disagree": 0}, "on_each_pair's_order": {"agree": 9, "disagree": 0, "too_close_to_tell": 1}, "mean_difference": 0.18, "mean_absolute_difference_as_percent_of_the_mean_size": 10.3, "mean_absolute_difference_in_changes_between_members_as_percent_of_their_mean_size": 14.4}, "HSE06 against r²SCAN+rVV10": {"on_each_member's_sign": {"agree": 5, "disagree": 0}, "on_each_pair's_order": {"agree": 9, "disagree": 0, "too_close_to_tell": 1}, "mean_difference": 0.006, "mean_absolute_difference_as_percent_of_the_mean_size": 1.5, "mean_absolute_difference_in_changes_between_members_as_percent_of_their_mean_size": 4.0}}}, {"quantity": "the wurtzite phase's d33 with its plane clamped, in pm/V", "methods_and_checks": [{"for": ["AlN", "Al0.75Sc0.25N", "Al0.67Sc0.33N"], "about": "DFT, for one domain at 0 K, from structures that the learned potential PET-MAD proposed. Each functional has its own relaxations. Against measurements, the constants d of stress-free cells in r²SCAN+rVV10 had errors of −22 to +28% (9 values) in AlN and its alloys."}, {"for": ["GaN", "Ga0.75Sc0.25N"], "about": "DFT, for one domain at 0 K, from structures that the learned potential PET-MAD proposed. Each functional has its own relaxations. This quantity wasn't checked against measurements in GaN."}], "members": [{"member": "AlN", "r²SCAN+rVV10": 3.74, "r²SCAN": 3.63, "PBEsol": 4.3, "LDA": 4.27, "HSE06": 3.85}, {"member": "GaN", "r²SCAN+rVV10": 1.78, "r²SCAN": 1.65, "PBEsol": 1.81, "LDA": 1.85, "HSE06": 1.77}, {"member": "Al0.75Sc0.25N", "r²SCAN+rVV10": 8.93, "r²SCAN": 8.49, "PBEsol": 10.58, "LDA": 10.85, "HSE06": 9.13}, {"member": "Al0.67Sc0.33N", "r²SCAN+rVV10": 13.7, "r²SCAN": 13.32, "PBEsol": 16.41, "LDA": 16.63, "HSE06": 13.89}, {"member": "Ga0.75Sc0.25N", "r²SCAN+rVV10": 5.44, "r²SCAN": 5.04, "PBEsol": 5.7, "LDA": 5.82, "HSE06": 5.18}], "agreement": {"margin": 0.05, "all methods": {"on_each_member's_sign": {"agree": 5, "disagree": 0}, "on_each_pair's_order": {"agree": 10, "disagree": 0}}, "r²SCAN against r²SCAN+rVV10": {"on_each_member's_sign": {"agree": 5, "disagree": 0}, "on_each_pair's_order": {"agree": 10, "disagree": 0}, "mean_difference": -0.292, "mean_absolute_difference_as_percent_of_the_mean_size": 4.3, "mean_absolute_difference_in_changes_between_members_as_percent_of_their_mean_size": 3.2}, "PBEsol against r²SCAN+rVV10": {"on_each_member's_sign": {"agree": 5, "disagree": 0}, "on_each_pair's_order": {"agree": 10, "disagree": 0}, "mean_difference": 1.04, "mean_absolute_difference_as_percent_of_the_mean_size": 15.5, "mean_absolute_difference_in_changes_between_members_as_percent_of_their_mean_size": 23.3}, "LDA against r²SCAN+rVV10": {"on_each_member's_sign": {"agree": 5, "disagree": 0}, "on_each_pair's_order": {"agree": 10, "disagree": 0}, "mean_difference": 1.17, "mean_absolute_difference_as_percent_of_the_mean_size": 17.4, "mean_absolute_difference_in_changes_between_members_as_percent_of_their_mean_size": 25.0}, "HSE06 against r²SCAN+rVV10": {"on_each_member's_sign": {"agree": 5, "disagree": 0}, "on_each_pair's_order": {"agree": 10, "disagree": 0}, "mean_difference": 0.046, "mean_absolute_difference_as_percent_of_the_mean_size": 2.3, "mean_absolute_difference_in_changes_between_members_as_percent_of_their_mean_size": 3.9}}}, {"quantity": "the wurtzite phase's thickness coupling kt², in %", "methods_and_checks": [{"for": ["AlN", "Al0.75Sc0.25N", "Al0.67Sc0.33N"], "about": "DFT, for one domain at 0 K, from structures that the learned potential PET-MAD proposed. Each functional has its own relaxations. Against measurements, the coupling of stress-free cells in r²SCAN+rVV10 had errors of −4 to +94% (7 values) in AlN and its alloys."}, {"for": ["GaN", "Ga0.75Sc0.25N"], "about": "DFT, for one domain at 0 K, from structures that the learned potential PET-MAD proposed. Each functional has its own relaxations. This quantity wasn't checked against measurements in GaN."}], "members": [{"member": "AlN", "r²SCAN+rVV10": 6.2, "r²SCAN": 5.9, "PBEsol": 7.1, "LDA": 7.5, "HSE06": 6.6}, {"member": "GaN", "r²SCAN+rVV10": 1.4, "r²SCAN": 1.2, "PBEsol": 1.3, "LDA": 1.5, "HSE06": 1.4}, {"member": "Al0.75Sc0.25N", "r²SCAN+rVV10": 15.0, "r²SCAN": 13.8, "PBEsol": 17.6, "LDA": 19.1, "HSE06": 15.8}, {"member": "Al0.67Sc0.33N", "r²SCAN+rVV10": 23.0, "r²SCAN": 22.0, "PBEsol": 25.9, "LDA": 27.4, "HSE06": 23.3}, {"member": "Ga0.75Sc0.25N", "r²SCAN+rVV10": 6.4, "r²SCAN": 5.5, "PBEsol": 6.4, "LDA": 7.2, "HSE06": 6.2}], "agreement": {"margin": 0.15, "all methods": {"on_each_member's_sign": {"agree": 5, "disagree": 0}, "on_each_pair's_order": {"agree": 9, "disagree": 1}}, "r²SCAN against r²SCAN+rVV10": {"on_each_member's_sign": {"agree": 5, "disagree": 0}, "on_each_pair's_order": {"agree": 9, "disagree": 1}, "mean_difference": -0.72, "mean_absolute_difference_as_percent_of_the_mean_size": 6.9, "mean_absolute_difference_in_changes_between_members_as_percent_of_their_mean_size": 5.2}, "PBEsol against r²SCAN+rVV10": {"on_each_member's_sign": {"agree": 5, "disagree": 0}, "on_each_pair's_order": {"agree": 9, "disagree": 1}, "mean_difference": 1.26, "mean_absolute_difference_as_percent_of_the_mean_size": 12.5, "mean_absolute_difference_in_changes_between_members_as_percent_of_their_mean_size": 16.5}, "LDA against r²SCAN+rVV10": {"on_each_member's_sign": {"agree": 5, "disagree": 0}, "on_each_pair's_order": {"agree": 9, "disagree": 1}, "mean_difference": 2.14, "mean_absolute_difference_as_percent_of_the_mean_size": 20.6, "mean_absolute_difference_in_changes_between_members_as_percent_of_their_mean_size": 22.9}, "HSE06 against r²SCAN+rVV10": {"on_each_member's_sign": {"agree": 5, "disagree": 0}, "on_each_pair's_order": {"agree": 9, "disagree": 1}, "mean_difference": 0.26, "mean_absolute_difference_as_percent_of_the_mean_size": 3.3, "mean_absolute_difference_in_changes_between_members_as_percent_of_their_mean_size": 4.6}}}, {"quantity": "the wurtzite phase's C33, in GPa", "methods_and_checks": [{"for": ["AlN", "Al0.75Sc0.25N", "Al0.67Sc0.33N"], "about": "DFT, for one domain at 0 K, from structures that the learned potential PET-MAD proposed. Each functional has its own relaxations. Against measurements, the stiffness of stress-free cells in r²SCAN+rVV10 had errors of −16 to +14% (19 values) in AlN and its alloys."}, {"for": ["GaN", "Ga0.75Sc0.25N"], "about": "DFT, for one domain at 0 K, from structures that the learned potential PET-MAD proposed. Each functional has its own relaxations. Against measurements, the stiffness of stress-free cells in r²SCAN+rVV10 had errors of −2 to +5% (5 values) in GaN."}], "members": [{"member": "AlN", "r²SCAN+rVV10": 392.0, "r²SCAN": 392.0, "PBEsol": 362.0, "LDA": 379.0, "HSE06": 390.0}, {"member": "GaN", "r²SCAN+rVV10": 414.0, "r²SCAN": 409.0, "PBEsol": 392.0, "LDA": 420.0, "HSE06": 412.0}, {"member": "Al0.75Sc0.25N", "r²SCAN+rVV10": 249.0, "r²SCAN": 251.0, "PBEsol": 226.0, "LDA": 232.0, "HSE06": 248.0}, {"member": "Al0.67Sc0.33N", "r²SCAN+rVV10": 207.0, "r²SCAN": 208.0, "PBEsol": 183.0, "LDA": 188.0, "HSE06": 204.0}, {"member": "Ga0.75Sc0.25N", "r²SCAN+rVV10": 269.0, "r²SCAN": 269.0, "PBEsol": 257.0, "LDA": 271.0, "HSE06": 273.0}], "agreement": {"margin": 1.5, "all methods": {"on_each_member's_sign": {"agree": 5, "disagree": 0}, "on_each_pair's_order": {"agree": 10, "disagree": 0}}, "r²SCAN against r²SCAN+rVV10": {"on_each_member's_sign": {"agree": 5, "disagree": 0}, "on_each_pair's_order": {"agree": 10, "disagree": 0}, "mean_difference": -0.4, "mean_absolute_difference_as_percent_of_the_mean_size": 0.5, "mean_absolute_difference_in_changes_between_members_as_percent_of_their_mean_size": 2.7}, "PBEsol against r²SCAN+rVV10": {"on_each_member's_sign": {"agree": 5, "disagree": 0}, "on_each_pair's_order": {"agree": 10, "disagree": 0}, "mean_difference": -22.2, "mean_absolute_difference_as_percent_of_the_mean_size": 7.3, "mean_absolute_difference_in_changes_between_members_as_percent_of_their_mean_size": 6.8}, "LDA against r²SCAN+rVV10": {"on_each_member's_sign": {"agree": 5, "disagree": 0}, "on_each_pair's_order": {"agree": 10, "disagree": 0}, "mean_difference": -8.2, "mean_absolute_difference_as_percent_of_the_mean_size": 3.7, "mean_absolute_difference_in_changes_between_members_as_percent_of_their_mean_size": 12.4}, "HSE06 against r²SCAN+rVV10": {"on_each_member's_sign": {"agree": 5, "disagree": 0}, "on_each_pair's_order": {"agree": 10, "disagree": 0}, "mean_difference": -0.8, "mean_absolute_difference_as_percent_of_the_mean_size": 0.8, "mean_absolute_difference_in_changes_between_members_as_percent_of_their_mean_size": 2.7}}}]}